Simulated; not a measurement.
{"material": "amorphous Sb₅Se₉₅", "family": "selector and phase-change alloys", "design": {"base": "Se", "second": "Sb", "second_percent": 5, "third": null, "third_percent": 0, "fourth": null, "fourth_percent": 0}, "nominal_atomic_percent": {"Sb": 5.0, "Se": 95.0}, "method": "One cell of this glass, which learned potentials quenched from the melt and DFT then relaxed. One cell's values scatter about the glass's. The melts were cooled under a load, which was chosen to bring six trial glasses near their measured densities. So fast a quench leaves more disorder than a real glass has, and the composition may really crystallise or unmix. VASP then calculated the cells in r²SCAN+rVV10 at one k-point, without spin. A learned potential proposes how the ions follow a strain or a field, and directions in which it slides are pinned. That can leave one cell's modulus a fifth too high. The moduli are Voigt's averages, an upper bound. Neighbours are counted within 0.4 Å of the sum of their covalent radii but not across four-membered rings, and their means are over the atoms. The mean bond length averages each kind of bond's median. The formation energy is from the elements' crystals and molecules, with no correction. The electrons' responses are plain r²SCAN's. The spectrum is of independent electrons on a finer mesh, with the empty bands raised by HSE06's shift. Tauc's line is fitted where α is 100,000 to 400,000 per cm. The index is at 1550 nm, from that spectrum alone. The index leaves out the defects' absorption, below the Tauc gap or under 0.25 eV in r²SCAN. A nearly gapless cell's index can be a fifth from the others'.", "check_against_measurements": {"summary": "Against measurements on chalcogenide films and glasses, this method's mean error, and its root-mean-square error in a change, were: density 3% low and 4% (32 cases, and 1 with no value); Young's modulus 14% low and 20% (32 cases); index 7% high and 11% (18 cases); dielectric constant κ 4% high and 24% (8 cases, and 2 with no value); Tauc gap 22% low and 29% (27 cases). Over amorphous materials of all sorts, they were 1% high and 2% for 50 bond lengths, and 1% high and 13% for 53 coordination numbers. Between like materials the Tauc gap did no better than predicting no change. There were too few cases to judge dielectric constant κ. No formation energy or thermal conductivity was compared.", "properties": {"density": {"bar": "met", "least_change_taken_as_resolved": "10%"}, "Young's modulus": {"bar": "missed, with an error in a change of 20%, against a bar of 13% and 44% for predicting no change", "least_change_taken_as_resolved": "22%"}, "refractive index": {"bar": "missed, with an error in a change of 11%, against a bar of 3.5% and 22% for predicting no change", "least_change_taken_as_resolved": "13%"}, "mean bond length": {"bar": "missed, with an error in a change of 2.7% among films, against a bar of 2% and 22% for predicting no change", "least_change_taken_as_resolved": "4%"}, "mean coordination number": {"bar": "missed, with an error in a change of 13% (15% among films), against a bar of 10% and 69% for predicting no change", "least_change_taken_as_resolved": "17%"}}, "failed": {"Tauc gap, between like materials": "an error in a change of 29%, against a bar of 9% and 24% for predicting no change"}}, "atoms_in_the_cell": {"Sb": 4, "Se": 94}, "density_g_per_cm3": 4.31, "mean_coordination": 2.02, "mean_bond_length_angstrom": 2.388, "formation_energy_ev_per_atom": 0.076, "failures": ["It gave no elastic constants. The learned potential, which proposes the ions' moves, kept sliding into other minima."], "structure_from_the_learned_potential": {"cubic_cell_side_angstrom": 14.509, "positions_angstrom": {"Sb": [[0.648, 10.229, 12.282], [14.137, 12.135, 4.085], [13.106, 12.232, 7.881], [9.257, 6.718, 0.146]], "Se": [[3.782, 2.258, 6.333], [3.631, 8.611, 11.715], [3.337, 6.857, 6.581], [10.058, 7.567, 5.01], [10.494, 1.506, 13.515], [7.016, 10.025, 8.841], [5.727, 7.736, 11.115], [9.209, 4.092, 6.357], [7.017, 12.92, 4.801], [10.729, 12.219, 10.758], [11.034, 13.99, 6.554], [12.944, 10.653, 13.561], [12.573, 10.311, 6.133], [4.242, 13.855, 10.558], [10.455, 8.616, 11.954], [12.319, 2.737, 4.438], [9.08, 11.952, 12.516], [8.989, 9.906, 7.637], [13.703, 9.627, 10.125], [6.9, 0.431, 12.686], [14.337, 13.748, 6.146], [5.917, 4.25, 8.658], [14.128, 13.921, 0.613], [12.391, 6.516, 14.295], [3.546, 0.236, 14.368], [8.388, 9.865, 2.181], [0.103, 0.593, 9.456], [8.976, 7.408, 10.491], [1.041, 12.713, 11.456], [4.411, 0.831, 1.878], [13.364, 6.973, 8.475], [1.982, 4.849, 2.165], [1.856, 11.155, 5.018], [13.717, 9.955, 1.156], [5.603, 5.478, 3.623], [3.467, 2.542, 13.558], [6.808, 0.349, 1.659], [9.945, 2.614, 4.718], [2.651, 8.692, 0.656], [10.688, 10.783, 4.725], [1.391, 4.406, 5.168], [8.311, 3.403, 1.911], [1.813, 9.054, 3.932], [9.515, 7.597, 7.291], [12.411, 6.889, 5.048], [1.099, 4.079, 8.691], [5.974, 2.882, 6.704], [10.151, 14.214, 9.747], [10.301, 8.645, 1.576], [2.681, 12.147, 9.878], [12.274, 7.14, 12.062], [2.221, 2.546, 11.629], [8.946, 5.211, 11.223], [12.788, 4.313, 2.775], [4.787, 12.358, 4.341], [14.482, 2.987, 12.228], [13.993, 5.254, 9.948], [14.277, 2.332, 7.883], [6.164, 6.391, 12.963], [7.336, 8.914, 4.121], [12.529, 5.445, 6.806], [10.636, 4.118, 9.881], [11.918, 13.306, 0.961], [9.183, 5.545, 2.474], [7.105, 12.795, 11.629], [7.199, 0.596, 3.92], [5.076, 10.213, 7.472], [5.35, 13.981, 8.488], [1.816, 10.901, 0.786], [4.169, 11.796, 0.493], [0.983, 2.314, 4.524], [10.87, 13.126, 4.389], [1.287, 7.637, 5.707], [0.498, 7.618, 0.119], [3.745, 14.378, 6.886], [0.83, 14.023, 2.651], [5.515, 3.009, 10.543], [3.768, 8.419, 8.261], [11.515, 3.698, 13.853], [13.289, 1.093, 11.313], [5.096, 10.949, 2.436], [1.778, 5.879, 13.485], [5.356, 7.852, 3.539], [13.303, 3.139, 0.804], [8.954, 13.685, 7.776], [9.472, 2.82, 8.366], [6.824, 3.954, 0.255], [0.516, 10.443, 8.342], [2.067, 6.892, 11.367], [7.656, 2.186, 11.391], [1.549, 2.653, 2.074], [6.923, 7.946, 0.069], [10.467, 0.667, 1.176], [4.779, 4.748, 1.626]]}}, "structure_relaxed_by_dft": {"cubic_cell_side_angstrom": 14.498, "positions_angstrom": {"Sb": [[0.6, 10.028, 12.219], [14.204, 12.08, 4.177], [13.089, 12.291, 7.933], [9.1, 6.848, 0.261]], "Se": [[3.593, 2.019, 6.873], [3.9, 9.119, 11.137], [3.369, 6.667, 6.341], [10.076, 7.687, 5.064], [10.316, 1.523, 13.59], [6.951, 10.131, 8.634], [6.01, 8.074, 11.033], [8.977, 4.271, 6.369], [7.1, 12.891, 4.588], [10.845, 12.44, 10.745], [11.052, 14.133, 6.585], [12.971, 10.285, 13.794], [12.45, 10.36, 6.249], [4.145, 13.68, 10.913], [10.564, 8.527, 12.084], [12.093, 2.775, 4.516], [9.311, 12.161, 12.595], [9.178, 9.929, 7.919], [13.434, 9.663, 10.176], [6.89, 0.449, 12.66], [14.436, 13.706, 6.197], [5.715, 4.413, 8.644], [14.098, 13.707, 0.651], [12.47, 6.69, 0.122], [3.358, 0.456, 0.047], [8.301, 10.003, 2.294], [14.424, 0.656, 9.545], [9.156, 7.345, 10.57], [0.856, 12.593, 11.778], [4.325, 1.038, 2.017], [13.129, 6.915, 8.545], [1.682, 5.28, 2.91], [1.935, 11.009, 5.012], [13.543, 8.818, 0.967], [5.532, 5.466, 3.36], [3.629, 2.488, 13.242], [6.687, 0.539, 1.655], [9.737, 2.719, 4.791], [2.944, 8.026, 0.735], [10.62, 10.933, 4.814], [1.099, 4.28, 5.148], [8.287, 3.534, 2.003], [1.712, 8.933, 3.918], [9.538, 7.649, 7.341], [12.417, 6.948, 5.109], [1.057, 4.077, 8.703], [5.67, 3.065, 6.659], [10.065, 14.408, 9.75], [10.211, 8.806, 1.666], [2.358, 12.286, 9.997], [12.461, 7.098, 12.359], [2.172, 1.92, 11.555], [8.952, 5.149, 11.332], [12.594, 4.309, 2.803], [4.852, 12.319, 4.273], [0.104, 2.866, 12.372], [13.995, 5.278, 9.991], [14.147, 2.357, 7.945], [5.993, 6.764, 12.968], [7.29, 8.932, 4.163], [12.435, 5.394, 6.797], [10.526, 4.014, 9.925], [11.839, 13.186, 0.905], [9.117, 5.71, 2.599], [7.212, 12.72, 11.789], [7.188, 0.648, 3.908], [5.295, 10.078, 6.96], [5.446, 13.755, 8.951], [1.968, 10.214, 0.747], [3.865, 11.608, 0.456], [0.898, 2.201, 4.447], [10.956, 13.249, 4.412], [1.255, 7.514, 5.734], [1.487, 6.728, 13.911], [4.086, 14.222, 7.129], [0.622, 14.097, 2.734], [5.353, 3.038, 10.436], [4.065, 8.24, 7.913], [11.644, 3.538, 13.832], [13.163, 1.199, 11.454], [5.122, 10.971, 2.322], [2.647, 5.844, 12.1], [5.33, 7.833, 3.48], [13.271, 3.021, 0.98], [8.979, 13.716, 7.785], [9.175, 2.955, 8.349], [7.052, 4.136, 0.131], [0.38, 10.363, 8.445], [2.38, 7.434, 10.395], [7.513, 2.131, 11.198], [1.783, 3.45, 1.709], [6.868, 8.21, 0.118], [10.439, 0.603, 1.203], [4.97, 4.826, 1.226]]}}, "run_times": ["melt and quench on a learned NEP in LAMMPS, and an anneal on PET-MAD-S 1.6, 6 runs (97 to 101 atoms): 680 to 1,158 s each on 4 vCPUs (AMD EPYC, Intel Xeon).", "r²SCAN+rVV10 relaxation in VASP, 6 runs (97 to 101 atoms): 919 to 2,562 s each on 16 vCPUs (AMD EPYC).", "r²SCAN response to a field in VASP, 3 runs (97 to 101 atoms): 1,474 to 7,186 s each on 16 vCPUs (AMD EPYC, Intel Xeon).", "r²SCAN+rVV10 force constants in VASP, 3 runs (97 to 101 atoms): 640 to 764 s each on 16 vCPUs (AMD EPYC, Intel Xeon).", "r²SCAN+rVV10 elastic constants in VASP, 5 runs (97 to 101 atoms): 921 to 1,307 s each on 16 vCPUs (AMD EPYC).", "HSE06 levels in VASP, 4 runs (97 to 101 atoms): 164 to 285 s each on 16 vCPUs (AMD EPYC).", "r²SCAN optical spectrum in VASP, 4 runs (97 to 101 atoms): 688 to 1,066 s each on 16 vCPUs (AMD EPYC, Intel Xeon).", "r²SCAN response to a field in VASP, with no result: 97 s on 16 vCPUs (AMD EPYC).", "r²SCAN+rVV10 elastic constants in VASP, with no result: 337 s on 16 vCPUs (AMD EPYC)."]}